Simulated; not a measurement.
{"step": "CH3CCH3* → CH3CCH2* + H*", "face": "tetragonal WSi₂(112)", "about": "Part of a network of reactions for the thermal atomic layer deposition of WSi2 on itself. The slab was cut from the crystal at rev-vdW-DF2's lattice (a = 3.226, c = 7.858 Å), and is 8.4 Å thick, with its lowest 57% of atoms held and Si outermost. In rev-vdW-DF2 it had the lowest surface energy of 19 endings of 9 low-index faces that aren't polar, each in its smallest cell, at chemical potentials midway between those of the film's equilibria with its two neighbouring solids. In rev-vdW-DF2's tests of this slab with Cl, CO and an adatom, a finer k-mesh than the energies' moved an energy of adsorption by up to 0.005 eV (0.3%), a wider cell (where the site was the same) by 0.04 eV (2.4%), and more held layers by 0.09 eV (5.5%), where the percentages are of those energies' mean size. Its outer atoms shift off their symmetric places, in patterns that lie within 0.02 eV a cell of one another. The film is taken to be this form of the crystal, though it may grow in another, or be amorphous.", "method": "Plane-wave PAW DFT in our DFT code. rev-vdW-DF2 made the structures and vibrations, from starts that learned potentials proposed, and r²SCAN+rVV10, optB88-vdW and RPBE are single points on those structures. optB88-vdW is close kin to rev-vdW-DF2, so their agreement shows little, and RPBE has no dispersion, so it binds large fragments too weakly. A star marks what is adsorbed. Each fragment is alone in its cell on a clean face, where a film that grows is crowded and rough. Energies are electronic, with no zero-point energy unless they say so. The slab is W24Si60, with its lowest 48 atoms held, in a cell of 1.24 nm² by 25 Å, with a dipole correction. Its k-mesh is 2×2 shifted for structures and 3×3 for energies, which are extrapolated from a Gaussian smearing of 0.2 eV. Each energy had a search for lower electronic states. rev-vdW-DF2's also tested for a magnet, and the other methods have spin only where it found one. Wavenumbers are with the slab held still, so by the reduced mass the stretch of a bond to one of its atoms is too low, by up to about half where that atom is much the lighter. Reactants and products are each at their lowest found, and apart, from runs that aren't among those timed here. Atoms count as bonded within 1.22 times the sum of their covalent radii plus 0.1 Å, and hollows of different stacking aren't told apart.", "search": "The learned potential PET-MAD began 18 scans and 40 guesses with the bonds half made, and refined the lowest, which it also tried at 24 other places. Another learned potential climbed from 32 copies of the lowest tops. DFT tried 2 of the lowest paths, and a lower one may exist. Moves between sites and conformers are taken to be faster than the step. One calculator jumped between all these structures, which is the likely cause of any warning on its trajectory's energy.", "known_errors": ["Against 15 barriers of small molecules on Ru, Rh, Ir and NiAl, derived from measurements (three are those of functionals that match molecular beams, one of them RPBE), the mean absolute error was 0.41 eV (46% of the mean size) in rev-vdW-DF2, 0.50 (55%) in r²SCAN+rVV10, 0.35 (39%) in optB88-vdW and 0.16 (18%) in RPBE. On average rev-vdW-DF2 put the 7 from the gas 0.56 eV (77%) too low, the 5 splittings on the surface 0.29 eV (31%) too low and the 3 recombinations 0.28 eV (22%) too high. In rev-vdW-DF2, 29 differences between them of over 0.2 eV (0.87 on average) were 58% off, and 86% had the right sign. So rev-vdW-DF2 missed our pass mark (0.2 eV and 25%, with differences under 50% off and 85% right in sign). RPBE met it. Trends between faces are barely tested. No measured case had a halogen, a precursor or a large ligand, or was on Mo or a silicide.", "A random 162 steps were searched again on PET-MAD alone, about three times as hard and from another seed. In rev-vdW-DF2 its top was over 0.1 eV lower (about 14% of a typical barrier) in 24, and that much higher in 11. Only 10 of the lower ones were converged saddles that lead to the products, and those were at most 0.5 eV lower.", "As a test of the program alone, VASP made r²SCAN+rVV10 single points on the same structures for 1099 steps of smaller fragments without spin. Its barriers differed from our DFT code's by a mean 0.004 eV (0.6% of their mean size), and by at most 0.03."], "outcome": "The top is a saddle that was converged on DFT's forces, with a negative curvature along its mode. DFT relaxations from its two sides gave the structures before and after it. Those could stop at 0.05 eV/Å, so either may be a shelf and no true minimum.", "top_above_the_reactants_eV": {"rev-vdW-DF2": 0.84, "r²SCAN+rVV10": 0.89, "optB88-vdW": 0.82, "RPBE": 0.73, "range": "0.16 eV, 20% of their mean size (0.07 eV without RPBE)"}, "reaction_energy_eV": {"rev-vdW-DF2": -0.28, "r²SCAN+rVV10": -0.35, "optB88-vdW": -0.36, "RPBE": -0.53, "range": "0.25 eV, 66% of their mean size (0.08 eV without RPBE)", "signs": "agree"}, "rates": {"about": "By transition-state theory, at kT/h over the highest in free energy of the top and the two sides, with no tunnelling, diffusion or count of equivalent paths. Where two fragments meet, a constant is per site, and is to be multiplied by both coverages. The adsorbate's atoms vibrate harmonically on a rigid slab, with imaginary modes and those under 50 cm⁻¹ raised to that, which understates the entropy of what is loosely bound.", "°C": [200, 300, 400], "forward": {"rev-vdW-DF2_zero_point_change_to_the_top_eV": -0.17, "rev-vdW-DF2_prefactor_over_the_top_at_300_°C_per_s": "3.5e+13", "log10_rate_constant_per_s": {"rev-vdW-DF2": [6.4, 7.7, 8.6], "r²SCAN+rVV10": [5.8, 7.2, 8.2], "optB88-vdW": [6.6, 7.8, 8.7], "RPBE": [7.5, 8.6, 9.4], "range": [1.7, 1.4, 1.2], "range_without_RPBE": [0.8, 0.6, 0.5]}}, "backward": {"rev-vdW-DF2_zero_point_change_to_the_top_eV": -0.07, "rev-vdW-DF2_prefactor_over_the_top_at_300_°C_per_s": "3.0e+12", "log10_rate_constant_per_s": {"rev-vdW-DF2": [1.3, 3.2, 4.6], "r²SCAN+rVV10": [0.0, 2.2, 3.7], "optB88-vdW": [0.5, 2.6, 4.1], "RPBE": [-0.3, 2.0, 3.6], "range": [1.6, 1.2, 1.0], "range_without_RPBE": [1.3, 1.0, 0.9]}}}, "in_rev-vdW-DF2": {"apart": {"CH3CCH3*": "C to 2 Si", "CH3CCH2*": "C to 1 Si", "H*": "H to 1 Si"}, "along_the_path": {"before": {"eV_against_the_top_on_the_structures_mesh": -0.86, "parting_C6–H8_Å": 1.11, "bonded": "C to 2 Si"}, "top": {"eV_against_the_top_on_the_structures_mesh": 0.0, "parting_C6–H8_Å": 1.44, "bonded": "C to 1 Si; H to 1 Si"}, "after": {"eV_against_the_top_on_the_structures_mesh": -1.1, "parting_C6–H8_Å": 4.94, "bonded": "C to 1 Si; H to 1 Si"}}, "at_the_top": {"bonds_to_the_slab_Å": {"C5–Si(s)": [1.88], "H8–Si(s)": [1.77]}, "own_bonds_Å": {"C1–H2": 1.1, "C1–H3": 1.11, "C1–H4": 1.1, "C1–C5": 1.5, "C5–C6": 1.4, "C6–H7": 1.1, "C6–H9": 1.1}, "bader_charge_e": -0.83, "bader_charges_e": {"C1": 0.02, "H2": 0.01, "H3": 0.01, "H4": 0.01, "C5": -0.72, "C6": -0.07, "H7": 0.03, "H8": -0.15, "H9": 0.03}, "work_function_eV": {"clean": 4.63, "with_it": 4.26}, "largest_move_of_a_slab_atom_Å": 0.59, "wavenumbers_cm-1": "1018i 27i 86 107 207 255 303 417 501 629 884 909 970 979 1120 1181 1187 1337 1345 1420 1422 1460 2901 2955 2963 3008 3036", "structure_Å": "C1 0.00 0.00 2.69; H2 -1.00 0.15 2.27; H3 0.15 -1.09 2.77; H4 0.02 0.41 3.71; C5 1.08 0.63 1.85; C6 2.42 0.48 2.24; H7 3.16 1.18 1.83; H8 2.98 -0.66 1.56; H9 2.63 0.15 3.26; Si(s) 0.71 1.32 0.14; Si(s) 3.55 -1.47 0.09"}}, "run_times": ["a search for a fragment's poses with the learned potential PET-MAD (93 atoms): 453 s on 16 vCPUs (AMD EPYC).", "a search for a step's saddles with the learned potential PET-MAD (93 atoms): 759 s on 16 vCPUs (AMD EPYC).", "rev-vdW-DF2 search for a saddle and its ends in our DFT code, with the learned potential PET-MAD choosing the steps (93 atoms): 1,285 s on 16 vCPUs (Intel Xeon).", "rev-vdW-DF2 relaxation of a slab in our DFT code (84 atoms): 26 s on 16 vCPUs (AMD EPYC).", "rev-vdW-DF2 single point on a slab in our DFT code, with a search for lower electronic states, 3 runs (84 to 93 atoms): 16 to 191 s each on 16 vCPUs (AMD EPYC).", "r²SCAN+rVV10 single point on a slab in our DFT code, with a search for lower electronic states, 2 runs (84 to 93 atoms): 82 to 212 s each on 16 vCPUs (AMD EPYC, Intel Xeon).", "optB88-vdW single point on a slab in our DFT code, with a search for lower electronic states, 2 runs (84 to 93 atoms): 29 to 37 s each on 16 vCPUs (AMD EPYC).", "RPBE single point on a slab in our DFT code, with a search for lower electronic states, 2 runs (84 to 93 atoms): 19 to 31 s each on 16 vCPUs (AMD EPYC).", "searches for saddles and their ends with a learned potential, and not DFT (93 atoms): 9 s on one shared H100.", "rev-vdW-DF2 force constants of an adsorbate by finite differences in our DFT code, 2 runs (93 atoms): 408 to 427 s each on 16 vCPUs (AMD EPYC)."]}